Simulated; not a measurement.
{"formula": "ZrVAl6", "space_group": "P4/mmm", "property": "optical response and colour of a metal", "method": {"name": "r²SCAN", "program": "dft", "known_error": "In our tests on 21 metals, its reflectance near 633 nm missed the measured one by 4 percentage points in the median, but by 19 to 28 in copper, TiN and AuAl₂, and in an earlier test by 38 in VN."}, "notes": ["The spectrum is that of independent particles, without local fields or spin–orbit coupling. The free electrons' damping isn't calculated, but taken as 0.1 eV. The transitions between bands are smeared by 0.1 eV, and their lifetimes, which would smooth peaks and dips, are left out.", "A reflectance is a flat surface's at normal incidence, and the colour is that of its mirror reflection in daylight. They and ε are means over polarisations. The film is free-standing and has that mean ε, and the sunlight is AM1.5G. The sphere is far smaller than the wavelength, and a value for a range is a mean over photon energy.", "These are the figures of the magnetic order that is given, and can change much with that order. The plasma energy and colour can be far off if the moments are false.", "The lowest plasmon is taken as the first energy at which ε₁ rises through zero with an ε₂ under 2, or under 5 if that zero is sharp. The strongest peak of energy loss can lie far higher. Over 8 eV ε₁ often grazes zero, so the plasmon can be many eV wide, and another zero could have counted. Its energy hasn't been tested against measurement."], "caution": "The crystal's structure or ground state is in some doubt; see the notes after the results.", "values": {"unscreened_plasma_energy_of_free_electrons_eV": 2.77, "least_unscreened_plasma_energy_over_polarisations_eV": 2.25, "polarisation_of_plasmon_and_onset": "across c", "lowest_plasmon_eV": 16.79, "interband_onset_eV": null, "reflectance_percent": {"450 nm": 55, "550 nm": 55, "633 nm": 50, "650 nm": 49}, "permittivity_at_633_nm": {"ε1": 17, "ε2": 21}, "interband_ε2": {"0.5 eV": 32, "0.75 eV": 27, "1 eV": 19, "1.25 eV": 20, "1.5 eV": 25, "2 eV": 21, "3 eV": 23, "5 eV": 16}, "colour_CIELAB": {"L*": 79, "a*": -4, "b*": 0, "C*": 4}, "sunlight_absorbed_by_an_opaque_piece_percent": 47, "daylight_through_a_10_nm_film_percent": 15, "width_of_hyperbolic_range_eV": 0.0, "absorption_of_a_small_sphere_in_water_um2_per_um3": {"400 to 700 nm": 8.3, "700 to 1350 nm": 3.6}, "mean_interband_ε2_from_800_to_2500_nm": 24}, "structure": {"cell": {"a": 3.848, "c": 8.618}, "sites": [["Zr", "1a", 0, 0, 0], ["V", "1d", 0.5, 0.5, 0.5], ["Al", "1b", 0, 0, 0.5], ["Al", "1c", 0.5, 0.5, 0], ["Al", "4i", 0, 0.5, 0.2629]], "relaxed_in": "r²SCAN", "starting_structure": "a guess, made by putting other elements into a known structure and scaling its cell"}, "ground_state": {"method": "r²SCAN", "program": "dft", "energy_above_hull_meV_per_atom": 34, "magnetic_order": "ferromagnetic", "kind_of_order_is_decided_in_this_method": false}, "notes_on_the_results": {"notes": ["The free electrons' plasma energy is 2.77 eV (3.0 across c and 2.3 along c). The plasmon is given for light polarised across c, where the crystal conducts best. That polarisation's ε₁ first rises through zero at 0.51 eV, but with an ε₂ of 37 that is too damped to count as a plasmon. The lowest zero that is sharp, or has little loss, is the plasmon at 16.79 eV.", "Up to 8 eV, the mean ε₂ of the transitions between bands has local peaks of 25 at 1.6 eV and 29 at 2.4 eV. For light polarised across c, the ε₂ of the transitions between bands is already over 1 at 0.3 eV, the lowest energy that is looked at, so no onset is given. A clear window, in which it stays under 1 just above the plasmon, is looked for only where the plasmon lies under 5 eV.", "At 633 nm, depending on the polarisation, it reflects 47% across c and 56% along c, a contrast of 9 points.", "The absorption of a small sphere of it in water has no strong, clear peak between 0.5 and 5 eV, but rises to 32 μm² per μm³ by 5 eV. The sphere's plasmon needs ε₁ near −3.5 and a small ε₂.", "From 3.77 eV to 4.06 eV, ε₁ is negative for one polarisation and positive for another, and that is the widest of several such stretches. But to count as hyperbolic it has to be larger in size than ε₂ in both, and no such range is 0.05 eV wide. Within that stretch it comes nearest at 4.01 eV, where ε is −1.1 + 20i across c and 1.1 + 19i along c.", "The remaining notes are on the crystal's structure and ground state.", "The magnetic order is undecided, since the lowest states are too close to rank with confidence. DFT often gives a metal weak moments that the real one lacks, so this one's may not be real."]}, "run_times": {"this_property": ["r²SCAN single point with independent-particle optics (8 atoms, 648 k-points, 324-point k-mesh for the optics, 71 bands, k·p interpolation between the k-points, spin-polarised): 75 s on 4 vCPUs (AMD EPYC)."]}}